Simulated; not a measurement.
{"fragment": "MoO2I2", "formula": "MoO2I2", "covered_by": "I*, 6 in the cell, or 5.3 a nm²", "face": "Mo(110)", "about": "Part of a network of reactions for the thermal atomic layer deposition of Mo on itself. The slab was cut from the crystal at rev-vdW-DF2's lattice (a = 3.149 Å), and is 6.7 Å thick, with its lowest 50% of atoms held. In rev-vdW-DF2's tests of this slab with Cl, CO and an adatom, a finer k-mesh than the energies' moved an energy of adsorption by up to 0.03 eV (1.5%), a wider cell (where the site was the same) by 0.02 eV (0.8%), and more held layers by 0.02 eV (0.9%), where the percentages are of those energies' mean size. ", "method": "Plane-wave PAW DFT in our DFT code. rev-vdW-DF2 made the structures and vibrations, from starts that learned potentials proposed, and r²SCAN+rVV10, optB88-vdW and RPBE are single points on those structures. optB88-vdW is close kin to rev-vdW-DF2, so their agreement shows little. RPBE has no dispersion, so it binds large fragments too weakly, to the slab and to each other. A star marks what is adsorbed. Energies are electronic, with no zero-point energy unless they say so. PET-MAD ran with D3 dispersion. The slab is Mo64, with its lowest 32 atoms held, in a cell of 1.12 nm² by 27.5 Å, with a dipole correction. Its k-mesh is 2×2 shifted for structures and 3×3 for energies, which are extrapolated from a Gaussian smearing of 0.2 eV. Each energy had a search for lower electronic states. rev-vdW-DF2's also tested for a magnet, and the other methods have spin only where it found one. In a bond or a structure the slab's atoms are marked (s) and the layer's (l), and z is from the slab's highest atom under the layer alone. Atoms count as bonded within 1.22 times the sum of their covalent radii plus 0.1 Å, and hollows of different stacking aren't told apart. Wavenumbers are with the slab held still, so by the reduced mass the stretch of a bond to one of its atoms is too low, by up to about half where that atom is much the lighter. The layer is held still too, so the stretch of a heavy atom's bond to one of its light atoms can be several times too low. The layer's copies are spectators, and whatever the equation names is added to them. Every structure has that same count, which stay whole on the slab but are arranged anew, and its energy is taken against the layer alone, as its own search arranged it, which needn't be the lowest way. What is added can squeeze the spectators into the rest of a small cell, which can cost more than on a wide face at this coverage. Only a metal atom that is added, bare or in a complex, may bond to spectators, and not if one of its ligands is their like. Any other bond to one counts as another species, and so as another step. Whether such a layer would form, or last at a process's temperature, isn't tested here.", "the_layer_alone_in_rev-vdW-DF2": {"copies_by_their_bonds": {"I to 3 Mo": 6}}, "known_errors": ["Against 9 binding energies of H, O and small molecules on Ru, Rh and Ir, derived from measurements, the mean absolute error was 0.33 eV (29% of the mean size) in rev-vdW-DF2, 0.49 (43%) in r²SCAN+rVV10, 0.33 (29%) in optB88-vdW and 0.29 (25%) in RPBE. In rev-vdW-DF2, all of them were too strong. RPBE's error is mostly that of NH₃ and two alkanes, which it binds too weakly or not at all. In rev-vdW-DF2, 7 differences between them of over 0.2 eV (0.61 on average) were 25% off, and 100% had the right sign. So rev-vdW-DF2 missed our pass mark (0.2 eV and 25%, with differences under 50% off and 85% right in sign). Trends between faces are barely tested. No measured case had a halogen, a precursor or a large ligand, or was on Mo or a compound.", "In all 26 whole reactions that were checked against tabulated enthalpies (of metal halides, carbonyls and RuO₄), all four methods put the way from the gaseous precursor to the film too far uphill, by a mean 1.6 to 1.9 eV a molecule (47% to 57% of the mean size). Their spread doesn't show this error, and how it's shared among the steps is unknown.", "That check is of clean faces. Among spectators only two values were checked, water's binding among O on Ru and CO's barrier to burning among O on Rh (with 0.44 of a layer, against the measured 0.5), and the mean absolute error was 0.18 eV (20% of the mean size) in rev-vdW-DF2, 0.33 (37%) in r²SCAN+rVV10, 0.18 (21%) in optB88-vdW and 0.27 (30%) in RPBE. These are too few for a pass.", "A lower arrangement may exist. A fragment that is no step's reactant has seldom had such a start.", "Of 161 random states and tops on covered faces, a search twice as long from another seed found one lower by over 0.1 eV for 29 (18%), by 1.12 eV at most, and only a higher one for 25. It found one for 1 of the 2 that had none.", "In 14 random cases with no spin in the narrower cells, VASP's r²SCAN+rVV10 gave the saddles' heights over their two ends within 0.008 eV of this program's on average (1.0% of their mean size), and 0.04 eV at worst."], "search": "The learned potential PET-MAD relaxed 56 starts, and then 32 changes to the lowest. The starts brought the free molecule down onto the layer or into a hole in it, or took its poses from the clean face, so a lower form may lie behind a barrier. Some were set aside, as it bonded to a spectator (4 starts); a spectator rose out of contact with the slab (1 start). Another learned potential relaxed the lowest again. DFT relaxed 3 of the proposed structures.", "reaction": "MoO2I2(g) → MoO2I2*", "its_energy_eV": {"covered": {"rev-vdW-DF2": -3.22, "r²SCAN+rVV10": -3.7, "optB88-vdW": -3.16, "RPBE": -0.36, "range": "3.34 eV, 128% of their mean size (0.54 eV without RPBE)", "signs": "agree"}, "clean": {"rev-vdW-DF2": -6.28, "r²SCAN+rVV10": -7.0, "optB88-vdW": -6.14, "RPBE": -4.01}}, "rise_from_the_clean_face_eV": {"rev-vdW-DF2": 3.06, "r²SCAN+rVV10": 3.3, "optB88-vdW": 2.98, "RPBE": 3.65, "range": "0.67 eV, 21% of their mean size (0.32 eV without RPBE)", "signs": "agree"}, "entrance": "PET-MAD pressed the molecule through the layer onto the slab and lifted it off in several ways, and DFT relaxed only the highest point of the lowest one or two, with the height of its centre held and springs that keep its bonds from stretching far, which can raise it. A point whose layer then moved by over 0.8 Å is passed over, so the easiest way in may be lower. It lay 2.9 Å from the slab, and at -0.55 eV against the free molecule in rev-vdW-DF2. So no clear barrier over the gas was seen, but the potential may hide one further in. The layer moved by up to 0.6 Å in that relaxation, so a point further in may lie higher.", "in_rev-vdW-DF2": {"bonded": "Mo to 4 Mo; I to 2 Mo; O to 3 Mo (×2)", "bonded_on_the_clean_face": "Mo to 4 Mo; I to 4 Mo (×2); O to 3 Mo (×2)", "bonds_to_the_slab_Å": {"Mo1–Mo(s)": [2.46, 2.53, 2.97, 3.43], "I3–Mo(s)": [2.9, 3.05], "O4–Mo(s)": [2.02, 2.09, 2.16], "O5–Mo(s)": [2.1, 2.1, 2.14]}, "own_bonds_Å": {"Mo1–I2": 2.69, "Mo1–I3": 2.79, "Mo1–O4": 2.1, "Mo1–O5": 2.21}, "bader_charge_e": -2.11, "bader_charges_e": {"Mo1": 0.87, "I2": -0.44, "I3": -0.33, "O4": -1.12, "O5": -1.1}, "work_function_eV": {"the_layer_alone": 4.17, "with_it": 4.73}, "wavenumbers_cm-1": "36 46 69 76 98 108 146 180 249 354 400 413 437 455 507", "to_the_nearest_spectators_Å": ["I3–I(l) 3.60", "I3–I(l) 3.73", "Mo1–I(l) 3.75"], "structure_Å": "Mo1 0.00 0.00 1.87; I2 -0.74 -1.35 4.08; I3 2.68 0.23 2.62; O4 0.62 1.88 1.16; O5 -2.11 0.26 1.25; Mo(s) -2.54 -1.41 0.05; Mo(s) 0.13 -1.48 -0.08; Mo(s) -0.89 1.25 -0.14; Mo(s) 1.98 1.04 -0.07; Mo(s) 2.86 -1.47 0.08; Mo(s) 0.93 3.69 0.01; Mo(s) -3.54 1.16 -0.06; I(l) 2.78 -3.36 2.26; I(l) 6.02 1.87 2.31; I(l) -1.43 3.36 2.75"}, "doubts": ["Some of these results are doubtful; see the notes after them."], "notes_on_the_results": {"doubts": ["On PET-MAD 109 of 112 starts of MoO2I2* on the clean face broke up, so it may split as it lands. Its state is only the lowest that stayed whole."]}, "run_times": ["a search for a fragment's layers with the learned potential PET-MAD (74 atoms): 528 s on 16 vCPUs (AMD EPYC).", "anneals by molecular dynamics, and relaxations with a learned potential, and not DFT (70 atoms): 91 s on one shared H100.", "relaxations with a learned potential, and not DFT, 2 runs (70 to 75 atoms): 1 s each on one shared H100.", "rev-vdW-DF2 relaxation of a slab in our DFT code, 8 runs (70 to 75 atoms): 46 to 207 s each on 16 vCPUs (AMD EPYC, Intel Xeon).", "rev-vdW-DF2 single point on a slab in our DFT code, with a search for lower electronic states, 5 runs (70 to 75 atoms): 26 to 474 s each on 16 vCPUs (AMD EPYC, Intel Xeon).", "a search for a fragment's poses with the learned potential PET-MAD (69 atoms): 658 s on 16 vCPUs (AMD EPYC).", "a search for a fragment's poses among spectators with the learned potential PET-MAD (75 atoms): 395 s on 16 vCPUs (Intel Xeon).", "r²SCAN+rVV10 single point on a slab in our DFT code, with a search for lower electronic states, 3 runs (70 to 75 atoms): 141 to 771 s each on 16 vCPUs (AMD EPYC, Intel Xeon).", "optB88-vdW single point on a slab in our DFT code, with a search for lower electronic states, 3 runs (70 to 75 atoms): 52 to 559 s each on 16 vCPUs (AMD EPYC, Intel Xeon).", "RPBE single point on a slab in our DFT code, with a search for lower electronic states, 3 runs (70 to 75 atoms): 43 to 1,161 s each on 16 vCPUs (AMD EPYC, Intel Xeon).", "rev-vdW-DF2 force constants of an adsorbate by finite differences in our DFT code (75 atoms): 615 s on 16 vCPUs (AMD EPYC).", "rev-vdW-DF2 relaxation with a molecule's height held in our DFT code, with the learned potential PET-MAD choosing the steps, 2 runs (75 atoms): 393 to 485 s each on 16 vCPUs (AMD EPYC, Intel Xeon)."]}